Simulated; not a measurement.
{"property": "XPS core-level shifts at a defect", "host": "zinc-blende AlAs", "formula": "AlAs", "space_group": "F-43m", "defect": "O on a site of As next to a vacancy of Al", "symbol": "O_As–v_Al(-2)", "charge": -2, "series": ["Core-level shifts of O in zinc-blende AlAs", "Core-level shifts of the host's atoms around a guest on a site of As next to a vacancy of Al in zinc-blende AlAs"], "method": "Every value is calculated by DFT, and not measured, in the plane-wave PAW program VASP 6.6.1. The cell has 216 sites, on a lattice from r²SCAN in our DFT code, with one mean-value k-point, a cutoff of 410 eV and the PAW files Al_GW, As_GW and O. The start is the lowest state of this charge in an earlier search of many sites, shapes and spins, in r²SCAN and HSE06. Its relaxation is in the meta-GGA r²SCAN, as a closed shell. That state's bonds, charges and core levels are used to choose at most three atoms, within 5.5 Å of the defect. On that structure, r²SCAN, the screened hybrid HSE06 and the GGA PBEsol give each one's binding energy as the difference of two total energies (ΔSCF), without and with a whole core hole. Its electron leaves the cell, the valence electrons relax, and the atoms and the other core electrons are held. The hole has no spin, and there is no spin–orbit coupling. Such an energy holds a constant of the PAW file, so only its shift is given, from a reference in the same supercell. Our own code aligns each cell with the perfect one by its far atoms' core levels, and takes out the potential of a charged defect's images, as Kumagai and Oba's point charges (Phys. Rev. B 89, 195205) in the crystal's calculated static permittivity. Bader charges are from critic2, with the smooth valence density summed in the whole density's basins, so they can differ from all-electron ones. The warm-ups start from neutral atoms' density, which in a charged cell draws a harmless warning from VASP's mixer (BRMIX).", "definitions": "A positive shift is to a higher binding energy. It's that between two peaks of one sample, with one Fermi level, in the limit of few defects. A defect that moves the Fermi level also moves all the peaks together, which isn't counted. A charged defect's own potential is counted, with no screening by free carriers or by a nearby defect of the other sign. The initial-state part is from the Kohn–Sham core level in the ground state, and the screening part is the rest, which is negative where the electrons screen the hole better than at the reference. The final state is the one that an SCF with a closed shell reached, and there are no satellites, widths or intensities. Few atoms lie beside a dilute defect, so a shift doesn't show that its peak could be seen. A small v is a vacancy.", "lab_check": "This method missed its lab check, whose mark was a mean miss of 25%. On 36 shifts of a host's atom with one or two known bonds changed, r²SCAN's mean miss was 0.63 eV, or 56% of the measured shifts' mean size (59% in HSE06 and 52% in PBEsol). Of the 34 that were measured at 0.3 eV or more, it gave 33 the right sign and 1 almost no shift, but it gave the smaller shift of Si–H in silicon the wrong sign. All are lines of O, C, Si, Ge or As, so no metal's line was checked, and none was measured at a lone defect in a bulk crystal. They are of the same bond at a surface, at an interface or in a film, where its strain, screening and charge differ. Our shift was too large in 13 of the 14 where our defect was charged (mostly O–H), and too small in 15 of the 22 where it was neutral. On 6 shifts between two forms of a guest, mostly in heavily doped or implanted samples, r²SCAN's mean miss was 2.55 eV (89%), with every sign right. Most of that miss is from two shifts in SiO₂ between forms of opposite charge, which it made about 2.5 times too large.", "known_error": "In our tests in r²SCAN, a cell about twice as large moved 35 shifts at 16 charged defects by a mean 0.02 eV (1.5% of their mean size) and at most 0.08, and 12 shifts at 6 neutral ones by a mean 0.04 eV (6%) and at most 0.15, at a deep defect in silicon. A cutoff of 600 eV with harder PAW files for the light elements moved 20 shifts by a mean 0.01 eV (0.7%). Like atoms' core levels in the perfect cells differ by up to 0.04 eV, and mostly by under 0.01, so a shift of under 0.1 eV means little. Searching 61 defects again, with three times the random moves, found a lower state at 7 of their 183 stable charges (4%).", "notes": ["With one k-point, atoms that should be alike beside a deep defect in silicon can differ in their places and shifts, and the most shifted of them is the one given. This host has shown the same error.", "In our tests on a few gas molecules, the frozen core of this PAW file for Al put two Al 2p shifts a mean 0.15 eV (12%) off all-electron ΔSCF's in PySCF.", "This PAW file for As freezes the shallow 3d shell that holds the hole, which can put its shifts off, above all beside O or F. "], "lines": [{"line": "O 1s", "atom": "O1", "which": "the defect's own O", "neighbours_in_r²SCAN": "3 Al at 1.91 Å", "Bader_charge_in_r²SCAN_e": -1.72, "against": "the line of O_As(+1) in the same crystal", "shift_eV": {"r²SCAN": -0.82, "HSE06": -0.82, "PBEsol": -0.77}, "agreement_between_methods": "The three methods agree on the sign. They span 0.05 eV, or 6% of their mean size.", "parts_in_r²SCAN_eV": {"initial_state": -0.92, "screening": 0.1}, "alignment_and_images_included_in_r²SCAN_eV": -0.71, "reference_sites_in_r²SCAN": [{"neighbours": "3 Al at 1.93 Å", "Bader_charge_e": -1.73}]}, {"line": "Al 2p", "atom": "Al4", "which": "the Al whose bonds the defect changes most, or one of several such, which is on or near a site of its own, 1.9 Å from the nearest part of the defect", "neighbours_in_r²SCAN": "1 O at 1.91 Å and 3 As at 2.48 to 2.52 Å", "Bader_charge_in_r²SCAN_e": 2.09, "against": "the line of Al in the perfect crystal", "shift_eV": {"r²SCAN": 0.49, "HSE06": 0.49, "PBEsol": 0.41}, "agreement_between_methods": "The three methods agree on the sign. They span 0.08 eV, or 17% of their mean size.", "parts_in_r²SCAN_eV": {"initial_state": 0.33, "screening": 0.16}, "alignment_and_images_included_in_r²SCAN_eV": -0.51, "reference_sites_in_r²SCAN": [{"neighbours": "4 As at 2.46 Å", "Bader_charge_e": 1.99}]}, {"line": "As 3d", "atom": "As5", "which": "the As whose bonds the defect changes most, or one of several such, which is on or near a site of its own, 2.2 Å from the nearest part of the defect", "neighbours_in_r²SCAN": "3 Al at 2.40 to 2.41 Å", "Bader_charge_in_r²SCAN_e": -1.81, "against": "the line of As in the perfect crystal", "shift_eV": {"r²SCAN": -1.49, "HSE06": -1.5, "PBEsol": -1.36}, "agreement_between_methods": "The three methods agree on the sign. They span 0.14 eV, or 10% of their mean size.", "parts_in_r²SCAN_eV": {"initial_state": -1.43, "screening": -0.06}, "alignment_and_images_included_in_r²SCAN_eV": -0.5, "reference_sites_in_r²SCAN": [{"neighbours": "4 Al at 2.46 Å", "Bader_charge_e": -1.99}]}], "structure_in_r²SCAN": {"shape": "One O lies 0.62 Å from a 4-fold site of As, with 3 Al at 1.91 Å. A 4-fold site of Al is empty, 3.08 Å from the O.", "largest_force_eV_per_Å": 0.03, "triplet_above_the_closed_shell_at_this_structure_and_k_point_eV": 1.6, "nearest_and_most_shifted_atoms": {"columns": "atom, x, y and z (Å from the defect's middle), Bader charge (e), and initial-state shift (eV; Al 2p, As 3d and O 1s) from its own site in the perfect crystal, or for one of the defect's own atoms from its reference", "rows": ["O1 -0.887 -0.888 0.888 -1.72 -0.92", "Al2 0.561 -1.773 1.773 +2.09 +0.32", "Al3 -1.773 -1.773 -0.561 +2.09 +0.33", "Al4 -1.773 0.561 1.773 +2.09 +0.33", "As5 -0.376 2.178 -2.177 -1.81 -1.43", "As6 2.177 2.184 0.379 -1.81 -1.44", "As7 2.177 -0.378 -2.183 -1.81 -1.44", "As8 -0.555 -3.338 3.338 -1.99 -0.38", "As9 -3.339 -3.338 0.555 -1.99 -0.38", "As10 -3.339 -0.554 3.338 -1.99 -0.38", "As11 2.191 -3.228 0.513 -1.96 -0.43", "As12 2.191 -0.513 3.229 -1.96 -0.43", "Al13 -1.851 3.647 -0.982 +1.96 -0.81", "As14 -0.515 -3.229 -2.194 -1.96 -0.43", "Al15 -1.851 0.983 -3.646 +1.96 -0.81", "As16 -0.515 2.194 3.230 -1.96 -0.43", "Al17 3.646 -1.852 -0.986 +1.96 -0.81", "Al18 0.984 3.651 1.856 +1.96 -0.81", "Al19 0.984 -1.855 -3.651 +1.96 -0.81"]}, "references": {"O_As(+1)": "One O lies 0.59 Å from a 4-fold site of As, with 3 Al at 1.93 Å."}, "primitive_cell_Å": ["2.8394 -2.8394 0.0000", "-2.8394 0.0000 -2.8393", "2.8394 2.8394 0.0000"], "supercell_matrix": [[-3, -6, -3], [-3, 0, 3], [-3, 0, -3]], "nearest_image_Å": 17}, "run_times": ["r²SCAN relaxation in VASP, with core levels and a triplet's single point, 2 runs (215 to 216 atoms): 1,642 to 1,765 s each on 16 vCPUs (AMD EPYC).", "r²SCAN relaxation of the perfect cell in VASP, with core levels (216 atoms): 523 s on 16 vCPUs (AMD EPYC).", "r²SCAN single point in VASP, and its Bader charges in critic2, 3 runs (215 to 216 atoms): 444 to 498 s each on 16 vCPUs (AMD EPYC).", "r²SCAN single points without a core hole and with each, in VASP, from a semilocal warm-up, 4 runs (215 to 216 atoms): 763 to 1,806 s each on 16 vCPUs (AMD EPYC, Intel Xeon).", "HSE06 single point without a core hole, in VASP, from a semilocal warm-up, 3 runs (215 to 216 atoms): 1,238 to 1,987 s each on 16 vCPUs (AMD EPYC).", "HSE06 single point with a core hole, in VASP, from a semilocal warm-up, 6 runs (215 to 216 atoms): 1,483 to 2,755 s each on 16 vCPUs (AMD EPYC, Intel Xeon).", "PBEsol single points without a core hole and with each, in VASP, from a semilocal warm-up, 4 runs (215 to 216 atoms): 350 to 717 s each on 16 vCPUs (AMD EPYC, Intel Xeon).", "PBEsol single point without a core hole, in VASP, from a semilocal warm-up (216 atoms): 235 s on 16 vCPUs (AMD EPYC)."]}